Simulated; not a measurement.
{"material": "amorphous Hf₆₇La₂₃Ba₁₀ oxide", "family": "amorphous high-κ oxides", "design": {"base": "Hf", "second": "Ba", "second_percent": 10, "third": "La", "third_percent": 23, "fourth": null, "fourth_percent": 0, "nitrogen": 0}, "nominal_atomic_percent": {"Ba": 3.59, "Hf": 24.06, "La": 8.26, "O": 64.09}, "method": "One cell of this glass, which learned potentials quenched from the melt and DFT then relaxed. One cell's values scatter about the glass's. Springs kept the hot anions from pairing. So fast a quench leaves more disorder than a real glass has, and the composition may really crystallise or unmix. VASP then calculated the cells in r²SCAN+rVV10 at one k-point, without spin. A cell counts as relaxed if no force is over 0.15 eV/Å. A learned potential proposes how the ions follow a strain or a field, and directions in which it slides are pinned. That can leave one cell's modulus a fifth too high. The moduli are Voigt's averages, an upper bound. Neighbours are counted within 1.32 times the cation's usual distance to its three nearest anions, and their means are over the cations. The mean bond length averages each kind of bond's median. The formation energy is from the elements' crystals and molecules, whose runs had their own cutoff and k-meshes, with no correction. The electrons' responses are plain r²SCAN's. The spectrum is of independent electrons on a finer mesh, with the empty bands raised by HSE06's shift. Tauc's line is fitted where α is 30,000 to 200,000 per cm, and no gap is given where it ends well below the cells' lowest transitions. The index is at 633 nm, from ε∞ in a finite field, with that spectrum's dispersion.", "check_against_measurements": {"summary": "Against measurements on dense films and bulk glasses of oxides and oxynitrides, this method's mean error, and its root-mean-square error in a change, were: density 1% low and 5% (45 cases); Young's modulus 18% low and 21% (29 cases); index 1% high and 3% (34 cases); dielectric constant κ 3% low and 37% (76 cases); Tauc gap 13% low and 23% (31 cases, and 1 with no value). Over amorphous materials of all sorts, they were 1% high and 2% for 50 bond lengths, and 1% high and 13% for 53 coordination numbers. No formation energy or thermal conductivity was compared.", "properties": {"density": {"bar": "met", "least_change_taken_as_resolved": "12%"}, "Young's modulus": {"bar": "missed, with an error in a change of 21% (23% among films), against a bar of 11% and 64% for predicting no change", "least_change_taken_as_resolved": "26%"}, "refractive index": {"bar": "missed, with an error in a change of 4.1% among films, against a bar of 3.5% and 19% for predicting no change", "least_change_taken_as_resolved": "7%"}, "dielectric constant κ": {"bar": "missed, with an error in a change of 37% (45% among films), against a bar of 15% and 90% for predicting no change", "least_change_taken_as_resolved": "57%"}, "Tauc gap": {"bar": "missed, with an error in a change of 23%, against a bar of 9% and 39% for predicting no change", "least_change_taken_as_resolved": "26%"}, "mean bond length": {"bar": "missed, with an error in a change of 2.7% among films, against a bar of 2% and 22% for predicting no change", "least_change_taken_as_resolved": "4%"}, "mean coordination number": {"bar": "missed, with an error in a change of 13% (15% among films), against a bar of 10% and 69% for predicting no change", "least_change_taken_as_resolved": "17%"}}}, "atoms_in_the_cell": {"Ba": 4, "Hf": 24, "La": 8, "O": 64}, "density_g_per_cm3": 7.712, "youngs_modulus_gpa": 103.156, "mean_coordination": 6.389, "mean_bond_length_angstrom": 2.282, "formation_energy_ev_per_atom": -3.71, "static_dielectric_constant": 16.716, "refractive_index": 1.986, "tauc_gap_ev": 5.507, "bulk_modulus_gpa": 91.041, "shear_modulus_gpa": 39.338, "electronic_dielectric_constant": 3.838, "hse06_gap_between_levels_at_gamma_ev": 5.101, "failures": [], "structure_from_the_learned_potential": {"cubic_cell_side_angstrom": 11.482, "positions_angstrom": {"Ba": [[5.485, 7.877, 3.525], [9.629, 7.213, 4.71], [3.975, 4.686, 8.057], [6.838, 10.238, 7.053]], "Hf": [[9.757, 1.006, 7.117], [5.382, 2.954, 4.704], [6.278, 0.727, 2.289], [3.893, 11.106, 4.689], [2.691, 5.576, 4.639], [8.06, 4.168, 3.229], [3.084, 8.669, 6.397], [8.402, 6.642, 1.406], [10.061, 11.135, 10.321], [9.984, 5.925, 9.7], [8.992, 1.138, 3.991], [6.808, 9.633, 11.062], [0.026, 3.184, 9.369], [0.724, 6.446, 7.486], [11.42, 4.908, 1.604], [10.569, 9.292, 7.654], [5.538, 3.775, 1.213], [1.473, 8.01, 2.987], [6.584, 5.857, 10.326], [2.61, 2.475, 2.802], [2.936, 2.41, 10.996], [3.821, 8.115, 9.521], [9.681, 10.039, 1.944], [3.144, 6.011, 0.891]], "La": [[7.062, 1.722, 10.226], [0.699, 8.353, 11.044], [1.919, 11.218, 8.649], [3.535, 10.596, 0.627], [11.164, 3.852, 5.341], [0.559, 10.887, 4.773], [7.954, 4.178, 7.505], [11.003, 1.613, 1.144]], "O": [[11.154, 10.583, 0.586], [9.49, 2.72, 2.721], [4.906, 8.892, 11.116], [10.513, 0.118, 3.027], [5.022, 5.645, 0.353], [4.82, 9.471, 5.439], [8.735, 4.18, 5.063], [5.252, 6.718, 9.16], [8.692, 8.385, 2.348], [4.845, 2.803, 11.0], [2.54, 10.769, 6.273], [2.626, 7.237, 7.948], [2.416, 9.19, 4.269], [8.154, 6.224, 9.034], [9.143, 1.201, 11.18], [2.032, 1.474, 1.123], [10.127, 6.37, 0.16], [4.959, 1.1, 5.361], [4.823, 10.81, 2.887], [11.357, 11.091, 6.951], [3.103, 4.002, 1.176], [3.3, 0.624, 10.295], [1.1, 6.455, 1.366], [9.765, 5.353, 2.56], [8.037, 11.226, 2.703], [5.938, 4.265, 3.176], [2.221, 8.845, 1.36], [10.874, 7.561, 8.812], [2.637, 6.84, 10.666], [3.807, 6.893, 5.521], [2.299, 0.819, 3.88], [0.035, 9.954, 9.436], [0.867, 3.617, 2.919], [9.635, 3.989, 9.514], [0.091, 3.671, 0.075], [10.601, 1.591, 5.203], [2.455, 9.544, 10.211], [7.311, 7.541, 11.413], [2.128, 3.117, 9.36], [3.422, 3.688, 4.358], [10.544, 5.668, 6.658], [8.814, 9.89, 0.012], [8.491, 0.283, 5.736], [6.512, 4.081, 9.373], [7.128, 2.098, 3.864], [7.549, 6.23, 3.217], [3.316, 6.599, 2.83], [9.058, 8.82, 6.55], [4.618, 2.098, 2.471], [4.048, 9.41, 8.005], [0.428, 5.258, 9.11], [0.91, 6.345, 4.119], [1.75, 5.005, 6.354], [6.89, 2.29, 1.133], [9.318, 10.908, 8.446], [6.068, 11.229, 0.558], [11.005, 2.675, 7.494], [6.782, 10.726, 9.509], [0.709, 8.423, 6.577], [0.057, 1.189, 9.963], [8.204, 1.969, 8.022], [11.213, 8.99, 3.084], [5.822, 3.92, 6.309], [7.399, 4.892, 0.78]]}}, "structure_relaxed_by_dft": {"cubic_cell_side_angstrom": 11.448, "positions_angstrom": {"Ba": [[5.493, 7.841, 3.54], [9.591, 7.199, 4.681], [3.959, 4.702, 8.035], [6.817, 10.271, 7.014]], "Hf": [[9.742, 1.006, 7.092], [5.378, 2.941, 4.706], [6.273, 0.743, 2.288], [3.887, 11.065, 4.675], [2.693, 5.536, 4.647], [8.028, 4.128, 3.164], [3.06, 8.643, 6.384], [8.377, 6.631, 1.404], [10.036, 11.091, 10.274], [9.946, 5.906, 9.669], [8.992, 1.148, 3.964], [6.791, 9.626, 11.028], [0.027, 3.181, 9.325], [0.694, 6.426, 7.449], [11.367, 4.872, 1.574], [10.521, 9.259, 7.623], [5.49, 3.796, 1.218], [1.476, 7.95, 2.998], [6.562, 5.863, 10.287], [2.612, 2.469, 2.803], [2.916, 2.433, 10.957], [3.784, 8.109, 9.513], [9.642, 10.0, 1.933], [3.131, 6.041, 0.905]], "La": [[7.056, 1.761, 10.206], [0.678, 8.32, 11.033], [1.934, 11.184, 8.627], [3.527, 10.58, 0.648], [11.106, 3.853, 5.284], [0.561, 10.839, 4.765], [7.967, 4.182, 7.465], [11.005, 1.581, 1.136]], "O": [[11.138, 10.556, 0.576], [9.507, 2.709, 2.68], [4.895, 8.883, 11.087], [10.499, 0.096, 3.018], [5.0, 5.671, 0.348], [4.8, 9.425, 5.441], [8.699, 4.106, 5.018], [5.218, 6.72, 9.131], [8.585, 8.387, 2.359], [4.828, 2.817, 10.97], [2.533, 10.745, 6.254], [2.573, 7.245, 7.938], [2.405, 9.157, 4.273], [8.126, 6.216, 8.991], [9.122, 1.174, 11.177], [2.05, 1.462, 1.119], [10.116, 6.346, 0.168], [4.982, 1.073, 5.351], [4.832, 10.769, 2.885], [11.332, 11.064, 6.937], [3.118, 4.011, 1.197], [3.303, 0.642, 10.273], [1.089, 6.411, 1.395], [9.728, 5.329, 2.55], [8.031, 11.21, 2.684], [5.904, 4.258, 3.178], [2.322, 8.697, 1.366], [10.825, 7.544, 8.792], [2.601, 6.807, 10.619], [3.794, 6.844, 5.557], [2.305, 0.793, 3.856], [0.034, 9.905, 9.398], [0.864, 3.595, 2.897], [9.596, 3.963, 9.528], [0.159, 3.634, 0.044], [10.606, 1.579, 5.177], [2.43, 9.528, 10.221], [7.301, 7.535, 11.369], [2.126, 3.088, 9.284], [3.412, 3.644, 4.382], [10.446, 5.649, 6.666], [8.812, 9.835, 11.445], [8.489, 0.282, 5.699], [6.492, 4.085, 9.348], [7.116, 2.086, 3.847], [7.529, 6.192, 3.207], [3.312, 6.546, 2.874], [9.01, 8.79, 6.502], [4.61, 2.093, 2.468], [3.982, 9.422, 8.006], [0.416, 5.244, 9.081], [0.901, 6.31, 4.139], [1.715, 4.979, 6.351], [6.888, 2.346, 1.173], [9.282, 10.857, 8.401], [6.067, 11.229, 0.552], [10.914, 2.712, 7.452], [6.781, 10.715, 9.477], [0.662, 8.39, 6.514], [0.034, 1.179, 9.892], [8.172, 1.951, 7.998], [11.177, 8.927, 3.012], [5.815, 3.922, 6.302], [7.364, 4.907, 0.771]]}}, "run_times": ["melt and quench on the learned potential PET-MAD-S 1.6 (with VASP's single points, to correct its pressure), 6 runs (97 to 100 atoms): 8,253 to 9,124 s each on 4 vCPUs (AMD EPYC).", "r²SCAN+rVV10 relaxation in VASP, 6 runs (97 to 100 atoms): 469 to 2,163 s each on 16 vCPUs (AMD EPYC, Intel Xeon).", "r²SCAN response to a field in VASP, 4 runs (98 to 100 atoms): 1,581 to 5,812 s each on 16 vCPUs (AMD EPYC, Intel Xeon).", "r²SCAN+rVV10 force constants in VASP, 4 runs (98 to 100 atoms): 1,235 to 1,887 s each on 16 vCPUs (AMD EPYC).", "r²SCAN+rVV10 elastic constants in VASP, 6 runs (97 to 100 atoms): 2,081 to 6,362 s each on 16 vCPUs (AMD EPYC).", "HSE06 levels in VASP, 4 runs (98 to 100 atoms): 406 to 781 s each on 16 vCPUs (AMD EPYC).", "r²SCAN optical spectrum in VASP, 4 runs (98 to 100 atoms): 1,144 to 1,512 s each on 16 vCPUs (AMD EPYC, Intel Xeon)."]}